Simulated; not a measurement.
{"formula": "CeRhGe3", "space_group": "I4mm", "property": "altermagnetism and spin splitting", "method": {"name": "r²SCAN", "program": "dft", "known_error": "Its classing of a given order agreed with a second analysis for all 137 antiferromagnets in our tests, so it is as sure as the calculated order and structure."}, "notes": ["These values belong to the calculated collinear order, which may well not be the real one, and another order would have others.", "In the calculated order, spins are opposed in half of the Ce–Ce pairs at 4.40 Å and in half at 5.91 Å. The real crystal's pattern can be another.", "The remaining notes are on the crystal's structure and ground state.", "r²SCAN leaves the 4f electron of trivalent Ce at the Fermi level, which can make an insulator a metal. A partly filled 4f shell has several states in r²SCAN, and a calculation can end in one that is up to 0.1 eV per atom above the lowest.", "r²SCAN can give a metal moments that are too large, or that the real one lacks, and can choose the wrong order."], "caution": "The crystal's structure or ground state is in some doubt; see the notes after the results.", "values": {"is_altermagnet": false, "largest_spin_moment_within_a_sphere_μB": 0.96}, "measured": ["Measured: ordered moment 0.45 μB (for Ce, powder neutron diffraction).", "Measured: ordered moment 0.45 μB (for Ce, the amplitude of a spin-density wave, at 1.5 K, by neutron diffraction, on a powder)."], "structure": {"cell": {"a": 4.404, "c": 10.053}, "sites": [["Ce", "2a", 0, 0, 0], ["Rh", "2a", 0, 0, 0.3389], ["Ge", "2a", 0, 0, 0.5771], ["Ge", "4b", 0, 0.5, 0.2358]], "relaxed_in": "r²SCAN", "starting_structure": "a calculated one from the Materials Project"}, "ground_state": {"method": "r²SCAN", "program": "dft", "energy_above_hull_meV_per_atom": 0, "magnetic_order": "antiferromagnetic", "kind_of_order_is_decided_in_this_method": false}, "notes_on_the_results": {"notes": ["It isn't an altermagnet, since a translation takes one spin's atoms to the other's, which makes the two spins' bands the same at every k-point. None of the orders that were searched is one.", "The remaining notes are on the crystal's structure and ground state.", "The magnetic order is undecided, since the lowest states are too close to rank with confidence."]}}